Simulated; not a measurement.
{"formula": "Y3CuZn2", "space_group": "Cmmm", "property": "relaxed structure and formation energy", "method": {"name": "r²SCAN", "program": "dft", "known_error": "On alloys and other crystals with few anions or none in our tests, it missed measured formation enthalpies by 0.05 eV per atom and volumes by 1.5% on average. Its competing phases and elements may have used any of our builds. Put on one zero, their energies agreed within 0.13 meV per atom in nine of ten, but about one magnetic run in fifty ended in another state."}, "notes": ["A learned potential took the relaxation's first steps, and DFT finished it. No distortion of lower symmetry was looked for, except any that an order of spins or orbitals brings, so the crystal may be unstable against one.", "The hull is built from a list of measured and predicted phases of these elements, in the same method. Most of those were relaxed by a learned potential and then loosely by DFT, which in a few left the potential's cell as it was.", "In our tests the cohesive energies of 22 transition metals missed by 0.4 eV per atom on average, and a compound carries its elements' errors in proportion.", "The states at the Fermi level are averaged over about 0.1 eV.", "A label such as Y1 counts that element's sites, in the structure's order.", "The formation energy is relative to hcp Y (ferromagnetic in r²SCAN, unlike the real metal; the moments lower that metal by about 40 meV per Y atom), fcc Cu and hcp Zn."], "caution": "Some of these results are doubtful; see the notes after them.", "values": {"formation_energy_eV_per_atom": -0.326, "energy_above_hull_meV_per_atom": 11, "cohesive_energy_eV_per_atom": 3.53, "band_gap_eV": 0.0, "states_at_fermi_level_per_eV_per_atom": 0.79, "unenhanced_sommerfeld_coefficient_mJ_per_K2_per_mol_of_atoms": 1.86, "density_g_per_cm3": 5.8, "volume_Å3_per_atom": 22.0, "magnetic_order": "none", "dimensions_of_bonding": 3, "is_polar": false, "nearest_neighbours_Å": {"Y–Cu": 3.0, "Y–Zn": 3.06}, "neighbours": {"Y1": "4 Cu at 3.06 Å, 4 Zn at 3.11 Å and 6 Y (4 at 3.49 and 2 at 3.52 Å)", "Y2": "2 Cu at 3.00 Å, 6 Zn at 3.06 Å and 6 Y (2 at 3.49, 2 at 3.52 and 2 at 3.63 Å)", "Cu": "8 Y (4 at 3.00 and 4 at 3.06 Å) and 2 Cu at 3.52 Å", "Zn": "8 Y (6 at 3.06 and 2 at 3.11 Å)"}, "shortest_distances_of_other_pairs_Å": {"Zn–Zn": 3.44, "Cu–Zn": 3.58}, "lowest_mixture_of_other_formulas": [{"formula": "YZn", "space_group": "Pm-3m", "share_of_atoms": 0.667, "formation_energy_eV_per_atom": -0.385, "structure_is_from": "the Materials Project"}, {"formula": "YCu", "space_group": "Pnma", "share_of_atoms": 0.333, "formation_energy_eV_per_atom": -0.242, "structure_is_from": "the Materials Project"}], "energy_above_that_mixture_meV_per_atom": 11}, "structure": {"cell": {"a": 5.006, "b": 14.984, "c": 3.52}, "sites": [["Y", "2a", 0, 0, 0], ["Y", "4i", 0, 0.3379, 0], ["Cu", "2c", 0.5, 0, 0.5], ["Zn", "4j", 0, 0.1712, 0.5]], "relaxed_in": "r²SCAN", "before_relaxation": {"source": "a calculated one from the Alexandria database", "space_group": "Cmmm", "cell": {"a": 5.022, "b": 15.051, "c": 3.546}, "sites": [["Y", "2a", 0, 0, 0], ["Y", "4i", 0, 0.3375, 0], ["Cu", "2c", 0.5, 0, 0.5], ["Zn", "4j", 0, 0.1713, 0.5]]}}, "notes_on_the_results": {"notes": ["Another structure of this formula, one from Alexandria in space group P4/mmm, lies 2 meV per atom below the crystal, which counts as a tie, and has nearly the same volume.", "No lower state came from starting with parallel or opposed spins."]}, "run_times": {"relaxation_and_ground_state": ["The learned potential PET-MAD, first guess at the structure, which DFT may not use (6 atoms): 8 s on 4 vCPUs (AMD EPYC).", "r²SCAN single point, 20 runs: from 7 s (6 atoms, 256 k-points, light settings) to 38 s (12 atoms, 144 k-points, spin-polarised, light settings) on 4 vCPUs (AMD EPYC), summing to 6.4 min.", "r²SCAN relaxation (6 atoms, 288 k-points, 5 steps): 27 s on 4 vCPUs (AMD EPYC).", "r²SCAN single point with band energies (6 atoms, 336 k-points, bands at 310 k-points): 8 s on 16 vCPUs (AMD EPYC).", "Together these used 30 vCPU-minutes."]}}